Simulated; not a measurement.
{"series": "XPS shifts: perfect cells of amorphous In–Ga–Zn oxides with Ga:Zn = 1:2", "what_changes": "In's share of the cations, and the rate of cooling where the members' names differ in it", "about": "These values are gathered from the members' own records, and the series may have further members that aren't given here. A pair of members is compared in the methods that have both. The methods disagree on it if two put it in opposite orders, each by more than any stated margin, and it's otherwise too close to tell if one is within that margin. Signs are counted likewise. A percentage is null where the mean size is within the margin. Agreement between methods doesn't show that they're right.", "quantities": [{"quantity": "the standard deviation over a film of the Ga 2p shift of an atom drawn at random, with the hole, in eV", "methods_and_checks": ["Plane-wave PAW DFT in VASP 6.6.1, with the potentials In_d, Ga_d_GW, Zn, O and H, at 450 eV, in a periodic amorphous cell of about 72 metal atoms, made self-consistent at the one k-point (¼, ¼, ¼). Each run begins with a rough one in PBEsol, which in a charged cell gives a BRMIX warning, as it starts from neutral atoms. Every run is a single point at a structure that r²SCAN relaxed in our DFT code, in a cell that a learned potential had quenched. r²SCAN and LAK are meta-GGAs, and HSE06 is a screened hybrid. A shift is a core electron's binding energy, as XPS sees it, less its element's mean in the perfect cell. An initial-state shift has no hole, and is that of the depth of r²SCAN's 1s level, for the metals too. A shift with the hole comes from the cost in total energy of taking an electron from one atom's O 1s, In 3d, Ga 2p or Zn 2p shell and out of the cell, while the valence electrons relax, without spin, and the atoms and the other core electrons are held. That cost less the 1s level's depth is set against its mean over eight O, or two atoms of that metal, drawn at random from the perfect cell, and the difference is added to the initial-state shift. So a cell's drawn atoms of one element have the same mean shift in every method, and the methods' agreement on the metals is partly by construction. The crystals were relaxed in r²SCAN in VASP, and then run likewise. In, Ga and Zn count as bonded to O within 2.65, 2.35 and 2.5 Å, and to H within 2.45, 2.2 and 2.25, and H to O within 1.3. An initial-state shift can have the wrong sign beside a defect: in our first 450 or so defects, r²SCAN's hole added 0.4 to 1.0 eV at a hydroxyl, and took 0.3 to 1.0 eV from a metal with trapped electrons, 0.2 ± 0.1 from a hydride's metal and 0.1 ± 0.2 from an O beside a vacancy. Beside a charged defect that was alone, with no free carriers, the shifts would be roughly 0.2 eV higher for each positive charge and lower for each negative one, which can be 100% of them, and that isn't added. The few drawn atoms leave the zero of the shifts with a hole unsure by about 0.04 eV, or 8% of a shift of 0.5 eV. In five defects' cells, a cutoff of 600 eV or four k-points moved r²SCAN's shifts by at most 0.01 eV, or 2% of their mean size. Between gases, such shifts were within about 5% of those of PySCF with all electrons, though each metal had only two or three gases. No larger cell was tried, and no second code has repeated a film. Against hydroxyls' measured O 1s shifts in eight crystalline hydroxides and oxyhydroxides, r²SCAN's were 14% (0.16 eV) off on average, mostly too small, which passes our bar of 25%. LAK's and HSE06's were 12% off. In amorphous InGaZnO₄, ZnGa₂O₄ and ZnAl₂O₄, seven separations of O 1s from a metal's line, less the same in that metal's own oxide, were 92% (0.23 eV) off in r²SCAN, which misses that bar, though the sources themselves scatter by 0.1 to 0.3 eV. The shifts of metal–metal bonds in GaSe and InSe had the right sign and were 33% too small, but are too few for a test. No shift at a vacancy or a hydride was checked. The methods share their atoms, so they can agree on a difference that is only the sample's scatter."], "members": [{"member": "In:Ga:Zn = 0:1:2, cooled at 30 K/ps", "note": "Over 14 values, with a standard error of about 0.06.", "r²SCAN": 0.31, "LAK": 0.32, "HSE06": 0.32}, {"member": "In:Ga:Zn = 1:3:6, cooled at 10 K/ps", "note": "Over 16 values, with a standard error of about 0.04.", "r²SCAN": 0.22, "LAK": 0.22, "HSE06": 0.23}, {"member": "In:Ga:Zn = 1:1:2, cooled at 30 K/ps", "note": "Over 16 values, with a standard error of about 0.04.", "r²SCAN": 0.23, "LAK": 0.24, "HSE06": 0.23}, {"member": "In:Ga:Zn = 2:1:2, cooled at 10 K/ps", "note": "Over 14 values, with a standard error of about 0.04.", "r²SCAN": 0.18, "LAK": 0.18, "HSE06": 0.2}, {"member": "In:Ga:Zn = 3:1:2, cooled at 10 K/ps", "note": "Over 14 values, with a standard error of about 0.03.", "r²SCAN": 0.17, "LAK": 0.17, "HSE06": 0.18}], "agreement": {"margin": 0.08, "all methods": {"on_each_member's_sign": {"agree": 5, "disagree": 0}, "on_each_pair's_order": {"agree": 3, "disagree": 0, "too_close_to_tell": 7}}, "LAK against r²SCAN": {"on_each_member's_sign": {"agree": 5, "disagree": 0}, "on_each_pair's_order": {"agree": 3, "disagree": 0, "too_close_to_tell": 7}, "mean_difference": 0.004, "mean_absolute_difference_as_percent_of_the_mean_size": 1.8, "mean_absolute_difference_in_changes_between_members_as_percent_of_their_mean_size": null}, "HSE06 against r²SCAN": {"on_each_member's_sign": {"agree": 5, "disagree": 0}, "on_each_pair's_order": {"agree": 3, "disagree": 0, "too_close_to_tell": 7}, "mean_difference": 0.01, "mean_absolute_difference_as_percent_of_the_mean_size": 4.5, "mean_absolute_difference_in_changes_between_members_as_percent_of_their_mean_size": null}}}, {"quantity": "the standard deviation over a film of the O 1s shift of an atom drawn at random, with the hole, in eV", "methods_and_checks": ["Plane-wave PAW DFT in VASP 6.6.1, with the potentials In_d, Ga_d_GW, Zn, O and H, at 450 eV, in a periodic amorphous cell of about 72 metal atoms, made self-consistent at the one k-point (¼, ¼, ¼). Each run begins with a rough one in PBEsol, which in a charged cell gives a BRMIX warning, as it starts from neutral atoms. Every run is a single point at a structure that r²SCAN relaxed in our DFT code, in a cell that a learned potential had quenched. r²SCAN and LAK are meta-GGAs, and HSE06 is a screened hybrid. A shift is a core electron's binding energy, as XPS sees it, less its element's mean in the perfect cell. An initial-state shift has no hole, and is that of the depth of r²SCAN's 1s level, for the metals too. A shift with the hole comes from the cost in total energy of taking an electron from one atom's O 1s, In 3d, Ga 2p or Zn 2p shell and out of the cell, while the valence electrons relax, without spin, and the atoms and the other core electrons are held. That cost less the 1s level's depth is set against its mean over eight O, or two atoms of that metal, drawn at random from the perfect cell, and the difference is added to the initial-state shift. So a cell's drawn atoms of one element have the same mean shift in every method, and the methods' agreement on the metals is partly by construction. The crystals were relaxed in r²SCAN in VASP, and then run likewise. In, Ga and Zn count as bonded to O within 2.65, 2.35 and 2.5 Å, and to H within 2.45, 2.2 and 2.25, and H to O within 1.3. An initial-state shift can have the wrong sign beside a defect: in our first 450 or so defects, r²SCAN's hole added 0.4 to 1.0 eV at a hydroxyl, and took 0.3 to 1.0 eV from a metal with trapped electrons, 0.2 ± 0.1 from a hydride's metal and 0.1 ± 0.2 from an O beside a vacancy. Beside a charged defect that was alone, with no free carriers, the shifts would be roughly 0.2 eV higher for each positive charge and lower for each negative one, which can be 100% of them, and that isn't added. The few drawn atoms leave the zero of the shifts with a hole unsure by about 0.04 eV, or 8% of a shift of 0.5 eV. In five defects' cells, a cutoff of 600 eV or four k-points moved r²SCAN's shifts by at most 0.01 eV, or 2% of their mean size. Between gases, such shifts were within about 5% of those of PySCF with all electrons, though each metal had only two or three gases. No larger cell was tried, and no second code has repeated a film. Against hydroxyls' measured O 1s shifts in eight crystalline hydroxides and oxyhydroxides, r²SCAN's were 14% (0.16 eV) off on average, mostly too small, which passes our bar of 25%. LAK's and HSE06's were 12% off. In amorphous InGaZnO₄, ZnGa₂O₄ and ZnAl₂O₄, seven separations of O 1s from a metal's line, less the same in that metal's own oxide, were 92% (0.23 eV) off in r²SCAN, which misses that bar, though the sources themselves scatter by 0.1 to 0.3 eV. The shifts of metal–metal bonds in GaSe and InSe had the right sign and were 33% too small, but are too few for a test. No shift at a vacancy or a hydride was checked. The methods share their atoms, so they can agree on a difference that is only the sample's scatter."], "members": [{"member": "In:Ga:Zn = 0:1:2, cooled at 30 K/ps", "note": "Over 56 values, with a standard error of about 0.04.", "r²SCAN": 0.42, "LAK": 0.42, "HSE06": 0.44}, {"member": "In:Ga:Zn = 1:3:6, cooled at 10 K/ps", "note": "Over 64 values, with a standard error of about 0.04.", "r²SCAN": 0.45, "LAK": 0.46, "HSE06": 0.47}, {"member": "In:Ga:Zn = 1:1:2, cooled at 30 K/ps", "note": "Over 64 values, with a standard error of about 0.04.", "r²SCAN": 0.43, "LAK": 0.44, "HSE06": 0.45}, {"member": "In:Ga:Zn = 2:1:2, cooled at 10 K/ps", "note": "Over 56 values, with a standard error of about 0.04.", "r²SCAN": 0.39, "LAK": 0.39, "HSE06": 0.4}, {"member": "In:Ga:Zn = 3:1:2, cooled at 10 K/ps", "note": "Over 56 values, with a standard error of about 0.04.", "r²SCAN": 0.37, "LAK": 0.37, "HSE06": 0.38}], "agreement": {"margin": 0.06, "all methods": {"on_each_member's_sign": {"agree": 5, "disagree": 0}, "on_each_pair's_order": {"agree": 1, "disagree": 0, "too_close_to_tell": 9}}, "LAK against r²SCAN": {"on_each_member's_sign": {"agree": 5, "disagree": 0}, "on_each_pair's_order": {"agree": 1, "disagree": 0, "too_close_to_tell": 9}, "mean_difference": 0.004, "mean_absolute_difference_as_percent_of_the_mean_size": 1.0, "mean_absolute_difference_in_changes_between_members_as_percent_of_their_mean_size": null}, "HSE06 against r²SCAN": {"on_each_member's_sign": {"agree": 5, "disagree": 0}, "on_each_pair's_order": {"agree": 1, "disagree": 0, "too_close_to_tell": 9}, "mean_difference": 0.016, "mean_absolute_difference_as_percent_of_the_mean_size": 3.9, "mean_absolute_difference_in_changes_between_members_as_percent_of_their_mean_size": null}}}, {"quantity": "the standard deviation over a film of the Zn 2p shift of an atom drawn at random, with the hole, in eV", "methods_and_checks": ["Plane-wave PAW DFT in VASP 6.6.1, with the potentials In_d, Ga_d_GW, Zn, O and H, at 450 eV, in a periodic amorphous cell of about 72 metal atoms, made self-consistent at the one k-point (¼, ¼, ¼). Each run begins with a rough one in PBEsol, which in a charged cell gives a BRMIX warning, as it starts from neutral atoms. Every run is a single point at a structure that r²SCAN relaxed in our DFT code, in a cell that a learned potential had quenched. r²SCAN and LAK are meta-GGAs, and HSE06 is a screened hybrid. A shift is a core electron's binding energy, as XPS sees it, less its element's mean in the perfect cell. An initial-state shift has no hole, and is that of the depth of r²SCAN's 1s level, for the metals too. A shift with the hole comes from the cost in total energy of taking an electron from one atom's O 1s, In 3d, Ga 2p or Zn 2p shell and out of the cell, while the valence electrons relax, without spin, and the atoms and the other core electrons are held. That cost less the 1s level's depth is set against its mean over eight O, or two atoms of that metal, drawn at random from the perfect cell, and the difference is added to the initial-state shift. So a cell's drawn atoms of one element have the same mean shift in every method, and the methods' agreement on the metals is partly by construction. The crystals were relaxed in r²SCAN in VASP, and then run likewise. In, Ga and Zn count as bonded to O within 2.65, 2.35 and 2.5 Å, and to H within 2.45, 2.2 and 2.25, and H to O within 1.3. An initial-state shift can have the wrong sign beside a defect: in our first 450 or so defects, r²SCAN's hole added 0.4 to 1.0 eV at a hydroxyl, and took 0.3 to 1.0 eV from a metal with trapped electrons, 0.2 ± 0.1 from a hydride's metal and 0.1 ± 0.2 from an O beside a vacancy. Beside a charged defect that was alone, with no free carriers, the shifts would be roughly 0.2 eV higher for each positive charge and lower for each negative one, which can be 100% of them, and that isn't added. The few drawn atoms leave the zero of the shifts with a hole unsure by about 0.04 eV, or 8% of a shift of 0.5 eV. In five defects' cells, a cutoff of 600 eV or four k-points moved r²SCAN's shifts by at most 0.01 eV, or 2% of their mean size. Between gases, such shifts were within about 5% of those of PySCF with all electrons, though each metal had only two or three gases. No larger cell was tried, and no second code has repeated a film. Against hydroxyls' measured O 1s shifts in eight crystalline hydroxides and oxyhydroxides, r²SCAN's were 14% (0.16 eV) off on average, mostly too small, which passes our bar of 25%. LAK's and HSE06's were 12% off. In amorphous InGaZnO₄, ZnGa₂O₄ and ZnAl₂O₄, seven separations of O 1s from a metal's line, less the same in that metal's own oxide, were 92% (0.23 eV) off in r²SCAN, which misses that bar, though the sources themselves scatter by 0.1 to 0.3 eV. The shifts of metal–metal bonds in GaSe and InSe had the right sign and were 33% too small, but are too few for a test. No shift at a vacancy or a hydride was checked. The methods share their atoms, so they can agree on a difference that is only the sample's scatter."], "members": [{"member": "In:Ga:Zn = 0:1:2, cooled at 30 K/ps", "note": "Over 14 values, with a standard error of about 0.05.", "r²SCAN": 0.28, "LAK": 0.28, "HSE06": 0.29}, {"member": "In:Ga:Zn = 1:3:6, cooled at 10 K/ps", "note": "Over 16 values, with a standard error of about 0.06.", "r²SCAN": 0.32, "LAK": 0.33, "HSE06": 0.34}, {"member": "In:Ga:Zn = 1:1:2, cooled at 30 K/ps", "note": "Over 16 values, with a standard error of about 0.05.", "r²SCAN": 0.28, "LAK": 0.29, "HSE06": 0.29}, {"member": "In:Ga:Zn = 2:1:2, cooled at 10 K/ps", "note": "Over 14 values, with a standard error of about 0.04.", "r²SCAN": 0.21, "LAK": 0.22, "HSE06": 0.21}, {"member": "In:Ga:Zn = 3:1:2, cooled at 10 K/ps", "note": "Over 14 values, with a standard error of about 0.04.", "r²SCAN": 0.19, "LAK": 0.19, "HSE06": 0.2}], "agreement": {"margin": 0.08, "all methods": {"on_each_member's_sign": {"agree": 5, "disagree": 0}, "on_each_pair's_order": {"agree": 4, "disagree": 0, "too_close_to_tell": 6}}, "LAK against r²SCAN": {"on_each_member's_sign": {"agree": 5, "disagree": 0}, "on_each_pair's_order": {"agree": 4, "disagree": 0, "too_close_to_tell": 6}, "mean_difference": 0.006, "mean_absolute_difference_as_percent_of_the_mean_size": 2.3, "mean_absolute_difference_in_changes_between_members_as_percent_of_their_mean_size": null}, "HSE06 against r²SCAN": {"on_each_member's_sign": {"agree": 5, "disagree": 0}, "on_each_pair's_order": {"agree": 4, "disagree": 0, "too_close_to_tell": 6}, "mean_difference": 0.01, "mean_absolute_difference_as_percent_of_the_mean_size": 3.9, "mean_absolute_difference_in_changes_between_members_as_percent_of_their_mean_size": null}}}, {"quantity": "the mean over a film of the binding energy of O 1s less Ga 2p's, less the same in crystalline β-Ga₂O₃, in eV", "methods_and_checks": ["Plane-wave PAW DFT in VASP 6.6.1, with the potentials In_d, Ga_d_GW, Zn, O and H, at 450 eV, in a periodic amorphous cell of about 72 metal atoms, made self-consistent at the one k-point (¼, ¼, ¼). Each run begins with a rough one in PBEsol, which in a charged cell gives a BRMIX warning, as it starts from neutral atoms. Every run is a single point at a structure that r²SCAN relaxed in our DFT code, in a cell that a learned potential had quenched. r²SCAN and LAK are meta-GGAs, and HSE06 is a screened hybrid. A shift is a core electron's binding energy, as XPS sees it, less its element's mean in the perfect cell. An initial-state shift has no hole, and is that of the depth of r²SCAN's 1s level, for the metals too. A shift with the hole comes from the cost in total energy of taking an electron from one atom's O 1s, In 3d, Ga 2p or Zn 2p shell and out of the cell, while the valence electrons relax, without spin, and the atoms and the other core electrons are held. That cost less the 1s level's depth is set against its mean over eight O, or two atoms of that metal, drawn at random from the perfect cell, and the difference is added to the initial-state shift. So a cell's drawn atoms of one element have the same mean shift in every method, and the methods' agreement on the metals is partly by construction. The crystals were relaxed in r²SCAN in VASP, and then run likewise. In, Ga and Zn count as bonded to O within 2.65, 2.35 and 2.5 Å, and to H within 2.45, 2.2 and 2.25, and H to O within 1.3. An initial-state shift can have the wrong sign beside a defect: in our first 450 or so defects, r²SCAN's hole added 0.4 to 1.0 eV at a hydroxyl, and took 0.3 to 1.0 eV from a metal with trapped electrons, 0.2 ± 0.1 from a hydride's metal and 0.1 ± 0.2 from an O beside a vacancy. Beside a charged defect that was alone, with no free carriers, the shifts would be roughly 0.2 eV higher for each positive charge and lower for each negative one, which can be 100% of them, and that isn't added. The few drawn atoms leave the zero of the shifts with a hole unsure by about 0.04 eV, or 8% of a shift of 0.5 eV. In five defects' cells, a cutoff of 600 eV or four k-points moved r²SCAN's shifts by at most 0.01 eV, or 2% of their mean size. Between gases, such shifts were within about 5% of those of PySCF with all electrons, though each metal had only two or three gases. No larger cell was tried, and no second code has repeated a film. Against hydroxyls' measured O 1s shifts in eight crystalline hydroxides and oxyhydroxides, r²SCAN's were 14% (0.16 eV) off on average, mostly too small, which passes our bar of 25%. LAK's and HSE06's were 12% off. In amorphous InGaZnO₄, ZnGa₂O₄ and ZnAl₂O₄, seven separations of O 1s from a metal's line, less the same in that metal's own oxide, were 92% (0.23 eV) off in r²SCAN, which misses that bar, though the sources themselves scatter by 0.1 to 0.3 eV. The shifts of metal–metal bonds in GaSe and InSe had the right sign and were 33% too small, but are too few for a test. No shift at a vacancy or a hydride was checked. The methods share their atoms, so they can agree on a difference that is only the sample's scatter."], "members": [{"member": "In:Ga:Zn = 0:1:2, cooled at 30 K/ps", "note": "Over 7 values, with a standard error of about 0.03.", "r²SCAN": -0.12, "LAK": -0.1, "HSE06": -0.13}, {"member": "In:Ga:Zn = 1:3:6, cooled at 10 K/ps", "note": "Over 8 values, with a standard error of about 0.02.", "r²SCAN": -0.2, "LAK": -0.19, "HSE06": -0.22}, {"member": "In:Ga:Zn = 1:1:2, cooled at 30 K/ps", "note": "Over 8 values, with a standard error of about 0.03.", "r²SCAN": -0.25, "LAK": -0.25, "HSE06": -0.27}, {"member": "In:Ga:Zn = 2:1:2, cooled at 10 K/ps", "note": "Over 7 values, with a standard error of about 0.02.", "r²SCAN": -0.35, "LAK": -0.34, "HSE06": -0.35}, {"member": "In:Ga:Zn = 3:1:2, cooled at 10 K/ps", "note": "Over 7 values, with a standard error of about 0.03.", "r²SCAN": -0.39, "LAK": -0.38, "HSE06": -0.39}], "agreement": {"margin": 0.04, "all methods": {"on_each_member's_sign": {"agree": 5, "disagree": 0}, "on_each_pair's_order": {"agree": 9, "disagree": 0, "too_close_to_tell": 1}}, "LAK against r²SCAN": {"on_each_member's_sign": {"agree": 5, "disagree": 0}, "on_each_pair's_order": {"agree": 9, "disagree": 0, "too_close_to_tell": 1}, "mean_difference": 0.01, "mean_absolute_difference_as_percent_of_the_mean_size": 3.8, "mean_absolute_difference_in_changes_between_members_as_percent_of_their_mean_size": 5.8}, "HSE06 against r²SCAN": {"on_each_member's_sign": {"agree": 5, "disagree": 0}, "on_each_pair's_order": {"agree": 9, "disagree": 0, "too_close_to_tell": 1}, "mean_difference": -0.01, "mean_absolute_difference_as_percent_of_the_mean_size": 3.8, "mean_absolute_difference_in_changes_between_members_as_percent_of_their_mean_size": 8.7}}}, {"quantity": "the mean over a film of the binding energy of O 1s less Zn 2p's, less the same in crystalline ZnO, in eV", "methods_and_checks": ["Plane-wave PAW DFT in VASP 6.6.1, with the potentials In_d, Ga_d_GW, Zn, O and H, at 450 eV, in a periodic amorphous cell of about 72 metal atoms, made self-consistent at the one k-point (¼, ¼, ¼). Each run begins with a rough one in PBEsol, which in a charged cell gives a BRMIX warning, as it starts from neutral atoms. Every run is a single point at a structure that r²SCAN relaxed in our DFT code, in a cell that a learned potential had quenched. r²SCAN and LAK are meta-GGAs, and HSE06 is a screened hybrid. A shift is a core electron's binding energy, as XPS sees it, less its element's mean in the perfect cell. An initial-state shift has no hole, and is that of the depth of r²SCAN's 1s level, for the metals too. A shift with the hole comes from the cost in total energy of taking an electron from one atom's O 1s, In 3d, Ga 2p or Zn 2p shell and out of the cell, while the valence electrons relax, without spin, and the atoms and the other core electrons are held. That cost less the 1s level's depth is set against its mean over eight O, or two atoms of that metal, drawn at random from the perfect cell, and the difference is added to the initial-state shift. So a cell's drawn atoms of one element have the same mean shift in every method, and the methods' agreement on the metals is partly by construction. The crystals were relaxed in r²SCAN in VASP, and then run likewise. In, Ga and Zn count as bonded to O within 2.65, 2.35 and 2.5 Å, and to H within 2.45, 2.2 and 2.25, and H to O within 1.3. An initial-state shift can have the wrong sign beside a defect: in our first 450 or so defects, r²SCAN's hole added 0.4 to 1.0 eV at a hydroxyl, and took 0.3 to 1.0 eV from a metal with trapped electrons, 0.2 ± 0.1 from a hydride's metal and 0.1 ± 0.2 from an O beside a vacancy. Beside a charged defect that was alone, with no free carriers, the shifts would be roughly 0.2 eV higher for each positive charge and lower for each negative one, which can be 100% of them, and that isn't added. The few drawn atoms leave the zero of the shifts with a hole unsure by about 0.04 eV, or 8% of a shift of 0.5 eV. In five defects' cells, a cutoff of 600 eV or four k-points moved r²SCAN's shifts by at most 0.01 eV, or 2% of their mean size. Between gases, such shifts were within about 5% of those of PySCF with all electrons, though each metal had only two or three gases. No larger cell was tried, and no second code has repeated a film. Against hydroxyls' measured O 1s shifts in eight crystalline hydroxides and oxyhydroxides, r²SCAN's were 14% (0.16 eV) off on average, mostly too small, which passes our bar of 25%. LAK's and HSE06's were 12% off. In amorphous InGaZnO₄, ZnGa₂O₄ and ZnAl₂O₄, seven separations of O 1s from a metal's line, less the same in that metal's own oxide, were 92% (0.23 eV) off in r²SCAN, which misses that bar, though the sources themselves scatter by 0.1 to 0.3 eV. The shifts of metal–metal bonds in GaSe and InSe had the right sign and were 33% too small, but are too few for a test. No shift at a vacancy or a hydride was checked. The methods share their atoms, so they can agree on a difference that is only the sample's scatter."], "members": [{"member": "In:Ga:Zn = 0:1:2, cooled at 30 K/ps", "note": "Over 7 values, with a standard error of about 0.03.", "r²SCAN": -0.23, "LAK": -0.22, "HSE06": -0.22}, {"member": "In:Ga:Zn = 1:3:6, cooled at 10 K/ps", "note": "Over 8 values, with a standard error of about 0.009.", "r²SCAN": -0.26, "LAK": -0.25, "HSE06": -0.24}, {"member": "In:Ga:Zn = 1:1:2, cooled at 30 K/ps", "note": "Over 8 values, with a standard error of about 0.02.", "r²SCAN": -0.37, "LAK": -0.37, "HSE06": -0.34}, {"member": "In:Ga:Zn = 2:1:2, cooled at 10 K/ps", "note": "Over 7 values, with a standard error of about 0.02.", "r²SCAN": -0.4, "LAK": -0.4, "HSE06": -0.36}, {"member": "In:Ga:Zn = 3:1:2, cooled at 10 K/ps", "note": "Over 7 values, with a standard error of about 0.02.", "r²SCAN": -0.41, "LAK": -0.38, "HSE06": -0.36}], "agreement": {"margin": 0.05, "all methods": {"on_each_member's_sign": {"agree": 5, "disagree": 0}, "on_each_pair's_order": {"agree": 6, "disagree": 0, "too_close_to_tell": 4}}, "LAK against r²SCAN": {"on_each_member's_sign": {"agree": 5, "disagree": 0}, "on_each_pair's_order": {"agree": 6, "disagree": 0, "too_close_to_tell": 4}, "mean_difference": 0.01, "mean_absolute_difference_as_percent_of_the_mean_size": 3.0, "mean_absolute_difference_in_changes_between_members_as_percent_of_their_mean_size": 14.0}, "HSE06 against r²SCAN": {"on_each_member's_sign": {"agree": 5, "disagree": 0}, "on_each_pair's_order": {"agree": 6, "disagree": 0, "too_close_to_tell": 4}, "mean_difference": 0.03, "mean_absolute_difference_as_percent_of_the_mean_size": 9.0, "mean_absolute_difference_in_changes_between_members_as_percent_of_their_mean_size": 20.0}}}, {"quantity": "the standard deviation over a film of the In 3d shift of an atom drawn at random, with the hole, in eV", "methods_and_checks": ["Plane-wave PAW DFT in VASP 6.6.1, with the potentials In_d, Ga_d_GW, Zn, O and H, at 450 eV, in a periodic amorphous cell of about 72 metal atoms, made self-consistent at the one k-point (¼, ¼, ¼). Each run begins with a rough one in PBEsol, which in a charged cell gives a BRMIX warning, as it starts from neutral atoms. Every run is a single point at a structure that r²SCAN relaxed in our DFT code, in a cell that a learned potential had quenched. r²SCAN and LAK are meta-GGAs, and HSE06 is a screened hybrid. A shift is a core electron's binding energy, as XPS sees it, less its element's mean in the perfect cell. An initial-state shift has no hole, and is that of the depth of r²SCAN's 1s level, for the metals too. A shift with the hole comes from the cost in total energy of taking an electron from one atom's O 1s, In 3d, Ga 2p or Zn 2p shell and out of the cell, while the valence electrons relax, without spin, and the atoms and the other core electrons are held. That cost less the 1s level's depth is set against its mean over eight O, or two atoms of that metal, drawn at random from the perfect cell, and the difference is added to the initial-state shift. So a cell's drawn atoms of one element have the same mean shift in every method, and the methods' agreement on the metals is partly by construction. The crystals were relaxed in r²SCAN in VASP, and then run likewise. In, Ga and Zn count as bonded to O within 2.65, 2.35 and 2.5 Å, and to H within 2.45, 2.2 and 2.25, and H to O within 1.3. An initial-state shift can have the wrong sign beside a defect: in our first 450 or so defects, r²SCAN's hole added 0.4 to 1.0 eV at a hydroxyl, and took 0.3 to 1.0 eV from a metal with trapped electrons, 0.2 ± 0.1 from a hydride's metal and 0.1 ± 0.2 from an O beside a vacancy. Beside a charged defect that was alone, with no free carriers, the shifts would be roughly 0.2 eV higher for each positive charge and lower for each negative one, which can be 100% of them, and that isn't added. The few drawn atoms leave the zero of the shifts with a hole unsure by about 0.04 eV, or 8% of a shift of 0.5 eV. In five defects' cells, a cutoff of 600 eV or four k-points moved r²SCAN's shifts by at most 0.01 eV, or 2% of their mean size. Between gases, such shifts were within about 5% of those of PySCF with all electrons, though each metal had only two or three gases. No larger cell was tried, and no second code has repeated a film. Against hydroxyls' measured O 1s shifts in eight crystalline hydroxides and oxyhydroxides, r²SCAN's were 14% (0.16 eV) off on average, mostly too small, which passes our bar of 25%. LAK's and HSE06's were 12% off. In amorphous InGaZnO₄, ZnGa₂O₄ and ZnAl₂O₄, seven separations of O 1s from a metal's line, less the same in that metal's own oxide, were 92% (0.23 eV) off in r²SCAN, which misses that bar, though the sources themselves scatter by 0.1 to 0.3 eV. The shifts of metal–metal bonds in GaSe and InSe had the right sign and were 33% too small, but are too few for a test. No shift at a vacancy or a hydride was checked. The methods share their atoms, so they can agree on a difference that is only the sample's scatter."], "members": [{"member": "In:Ga:Zn = 1:3:6, cooled at 10 K/ps", "note": "Over 16 values, with a standard error of about 0.04.", "r²SCAN": 0.24, "LAK": 0.24, "HSE06": 0.25}, {"member": "In:Ga:Zn = 1:1:2, cooled at 30 K/ps", "note": "Over 16 values, with a standard error of about 0.04.", "r²SCAN": 0.24, "LAK": 0.24, "HSE06": 0.24}, {"member": "In:Ga:Zn = 2:1:2, cooled at 10 K/ps", "note": "Over 14 values, with a standard error of about 0.05.", "r²SCAN": 0.24, "LAK": 0.24, "HSE06": 0.25}, {"member": "In:Ga:Zn = 3:1:2, cooled at 10 K/ps", "note": "Over 14 values, with a standard error of about 0.04.", "r²SCAN": 0.21, "LAK": 0.22, "HSE06": 0.22}], "agreement": {"margin": 0.07, "all methods": {"on_each_member's_sign": {"agree": 4, "disagree": 0}, "on_each_pair's_order": {"agree": 0, "disagree": 0, "too_close_to_tell": 6}}, "LAK against r²SCAN": {"on_each_member's_sign": {"agree": 4, "disagree": 0}, "on_each_pair's_order": {"agree": 0, "disagree": 0, "too_close_to_tell": 6}, "mean_difference": 0.0025, "mean_absolute_difference_as_percent_of_the_mean_size": 1.1, "mean_absolute_difference_in_changes_between_members_as_percent_of_their_mean_size": null}, "HSE06 against r²SCAN": {"on_each_member's_sign": {"agree": 4, "disagree": 0}, "on_each_pair's_order": {"agree": 0, "disagree": 0, "too_close_to_tell": 6}, "mean_difference": 0.0075, "mean_absolute_difference_as_percent_of_the_mean_size": 3.2, "mean_absolute_difference_in_changes_between_members_as_percent_of_their_mean_size": null}}}, {"quantity": "the mean over a film of the binding energy of O 1s less In 3d's, less the same in crystalline In₂O₃, in eV", "methods_and_checks": ["Plane-wave PAW DFT in VASP 6.6.1, with the potentials In_d, Ga_d_GW, Zn, O and H, at 450 eV, in a periodic amorphous cell of about 72 metal atoms, made self-consistent at the one k-point (¼, ¼, ¼). Each run begins with a rough one in PBEsol, which in a charged cell gives a BRMIX warning, as it starts from neutral atoms. Every run is a single point at a structure that r²SCAN relaxed in our DFT code, in a cell that a learned potential had quenched. r²SCAN and LAK are meta-GGAs, and HSE06 is a screened hybrid. A shift is a core electron's binding energy, as XPS sees it, less its element's mean in the perfect cell. An initial-state shift has no hole, and is that of the depth of r²SCAN's 1s level, for the metals too. A shift with the hole comes from the cost in total energy of taking an electron from one atom's O 1s, In 3d, Ga 2p or Zn 2p shell and out of the cell, while the valence electrons relax, without spin, and the atoms and the other core electrons are held. That cost less the 1s level's depth is set against its mean over eight O, or two atoms of that metal, drawn at random from the perfect cell, and the difference is added to the initial-state shift. So a cell's drawn atoms of one element have the same mean shift in every method, and the methods' agreement on the metals is partly by construction. The crystals were relaxed in r²SCAN in VASP, and then run likewise. In, Ga and Zn count as bonded to O within 2.65, 2.35 and 2.5 Å, and to H within 2.45, 2.2 and 2.25, and H to O within 1.3. An initial-state shift can have the wrong sign beside a defect: in our first 450 or so defects, r²SCAN's hole added 0.4 to 1.0 eV at a hydroxyl, and took 0.3 to 1.0 eV from a metal with trapped electrons, 0.2 ± 0.1 from a hydride's metal and 0.1 ± 0.2 from an O beside a vacancy. Beside a charged defect that was alone, with no free carriers, the shifts would be roughly 0.2 eV higher for each positive charge and lower for each negative one, which can be 100% of them, and that isn't added. The few drawn atoms leave the zero of the shifts with a hole unsure by about 0.04 eV, or 8% of a shift of 0.5 eV. In five defects' cells, a cutoff of 600 eV or four k-points moved r²SCAN's shifts by at most 0.01 eV, or 2% of their mean size. Between gases, such shifts were within about 5% of those of PySCF with all electrons, though each metal had only two or three gases. No larger cell was tried, and no second code has repeated a film. Against hydroxyls' measured O 1s shifts in eight crystalline hydroxides and oxyhydroxides, r²SCAN's were 14% (0.16 eV) off on average, mostly too small, which passes our bar of 25%. LAK's and HSE06's were 12% off. In amorphous InGaZnO₄, ZnGa₂O₄ and ZnAl₂O₄, seven separations of O 1s from a metal's line, less the same in that metal's own oxide, were 92% (0.23 eV) off in r²SCAN, which misses that bar, though the sources themselves scatter by 0.1 to 0.3 eV. The shifts of metal–metal bonds in GaSe and InSe had the right sign and were 33% too small, but are too few for a test. No shift at a vacancy or a hydride was checked. The methods share their atoms, so they can agree on a difference that is only the sample's scatter."], "members": [{"member": "In:Ga:Zn = 1:3:6, cooled at 10 K/ps", "note": "Over 8 values, with a standard error of about 0.04.", "r²SCAN": 0.24, "LAK": 0.23, "HSE06": 0.19}, {"member": "In:Ga:Zn = 1:1:2, cooled at 30 K/ps", "note": "Over 8 values, with a standard error of about 0.02.", "r²SCAN": 0.14, "LAK": 0.13, "HSE06": 0.11}, {"member": "In:Ga:Zn = 2:1:2, cooled at 10 K/ps", "note": "Over 7 values, with a standard error of about 0.02.", "r²SCAN": 0.08, "LAK": 0.07, "HSE06": 0.03}, {"member": "In:Ga:Zn = 3:1:2, cooled at 10 K/ps", "note": "Over 7 values, with a standard error of about 0.02.", "r²SCAN": 0.02, "LAK": 0.02, "HSE06": -0.01}], "agreement": {"margin": 0.05, "all methods": {"on_each_member's_sign": {"agree": 2, "disagree": 0, "too_close_to_tell": 2}, "on_each_pair's_order": {"agree": 5, "disagree": 0, "too_close_to_tell": 1}}, "LAK against r²SCAN": {"on_each_member's_sign": {"agree": 3, "disagree": 0, "too_close_to_tell": 1}, "on_each_pair's_order": {"agree": 5, "disagree": 0, "too_close_to_tell": 1}, "mean_difference": -0.0075, "mean_absolute_difference_as_percent_of_the_mean_size": 6.2, "mean_absolute_difference_in_changes_between_members_as_percent_of_their_mean_size": 4.2}, "HSE06 against r²SCAN": {"on_each_member's_sign": {"agree": 2, "disagree": 0, "too_close_to_tell": 2}, "on_each_pair's_order": {"agree": 5, "disagree": 0, "too_close_to_tell": 1}, "mean_difference": -0.04, "mean_absolute_difference_as_percent_of_the_mean_size": 33.3, "mean_absolute_difference_in_changes_between_members_as_percent_of_their_mean_size": 11.1}}}]}